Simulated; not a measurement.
{"formula": "MoO3", "space_group": "P4/nmm", "property": "Seebeck coefficient against doping and temperature", "of": {"carriers": "electrons"}, "method": {"name": "Boltzmann equation at a constant relaxation time, on HSE06's bands with spin–orbit coupling, as our own script fitted them to its levels and r²SCAN's", "program": "The DFT code and BoltzTraP2 26.3.1", "known_error": "In our tests on five undoped semimetals at 300 K, it had the wrong sign in two, and missed the measured coefficients by 8 to 79 μV/K, while it gave another, Fe₂VAl, a false gap of about 1 eV. In later tests with the DFT code on ScAs and WSi₂, whose bands overlap by over 1 eV, it had the right signs, and missed their small coefficients by up to 7 μV/K. In our tests on 16 doped crystals with gaps under 1 eV in r²SCAN, it missed 66 measured coefficients by 20 μV/K in the median, and nine in ten by under 70."}, "notes": ["BoltzTraP2 interpolated the bands from 328 k-points that symmetry leaves distinct, and misses further points near the edges by about 1 meV.", "Each mass is that of one parabolic band with as many electrons and the same conductivity or Seebeck coefficient. Those are of the electrons alone, and count the undoped crystal's own among them.", "While one sign of carrier conducts, the coefficient depends on how the relaxation time changes with energy, and not on its length. The second set of values has scattering in proportion to the density of states, which in doped crystals missed measurements by more, nearly always falling short, and sometimes had the wrong sign.", "The highest power factor is sought among the dopings of 10¹⁷ to 10²¹ per cm³ that give the coefficient the carriers' own sign, and leave the Fermi level within 0.5 eV of the gap.", "Doping only moves the Fermi level in the static crystal's bands, which is crude at 10²¹ per cm³. Phonon drag and polarons are left out, and whether the crystal can be so doped or so heated isn't calculated."], "caution": "Some of these results are doubtful; see the notes after them.", "structure": {"origin_choice": 2, "cell": {"a": 5.25, "c": 4.126}, "sites": [["Mo", "2c", 0.25, 0.25, 0.0866], ["O", "2c", 0.25, 0.25, 0.4979], ["O", "4d", 0, 0, 0]], "relaxed_in": "r²SCAN", "starting_structure": "a calculated one from the Alexandria database"}, "values": {"net_doping_per_cm3": [1e+18, 1e+19, 1e+20, 1e+21], "seebeck_coefficient_microvolt_per_K": {"300 K": [-496, -297, -106, -13], "600 K": [-554, -358, -162, -26], "900 K": [-409, -386, -196, -40]}, "seebeck_coefficient_with_scattering_by_density_of_states_microvolt_per_K": {"300 K": [-486, -289, -100, -8], "600 K": [-547, -349, -153, -17], "900 K": [-491, -380, -185, -26]}, "seebeck_coefficient_by_axis_microvolt_per_K": {"a": {"300 K": [-496, -297, -106, -13], "600 K": [-554, -358, -162, -26], "900 K": [-409, -386, -196, -40]}, "c": {"300 K": [-408, -210, -35, -19], "600 K": [-467, -277, -89, -39], "900 K": [109, -278, -131, -60]}}, "conductivity_over_relaxation_time_1e18_per_ohm_m_s": {"300 K": [0.11, 1.1, 11, 78], "600 K": [0.11, 1.0, 10, 77], "900 K": [0.24, 1.0, 9.8, 76]}, "conductivity_over_relaxation_time_by_axis_1e18_per_ohm_m_s": {"a": {"300 K": [0.16, 1.6, 16, 120], "600 K": [0.16, 1.6, 15, 120], "900 K": [0.36, 1.6, 15, 110]}, "c": {"300 K": [3.4e-05, 0.00031, 0.0013, 0.0035], "600 K": [1.7e-05, 0.00016, 0.001, 0.0035], "900 K": [4.3e-05, 0.00011, 0.0008, 0.0036]}}, "undoped_seebeck_coefficient_microvolt_per_K": {"600 K": -515, "900 K": -354}, "undoped_seebeck_coefficient_with_scattering_by_density_of_states_microvolt_per_K": {"600 K": -717, "900 K": -499}, "undoped_seebeck_coefficient_by_axis_microvolt_per_K": {"a": {"600 K": -515, "900 K": -354}, "c": {"600 K": 34, "900 K": 286}}, "undoped_conductivity_over_relaxation_time_1e18_per_ohm_m_s": {"600 K": 0.0094, "900 K": 0.19}, "undoped_conductivity_over_relaxation_time_by_axis_1e18_per_ohm_m_s": {"a": {"600 K": 0.014, "900 K": 0.29}, "c": {"600 K": 2.3e-06, "900 K": 4.4e-05}}, "undoped_carriers_of_each_sign_per_cm3": {"600 K": 7.5e+16, "900 K": 1.6e+18}, "fermi_level_above_the_conduction_band_bottom_eV": {"300 K": [-0.09, -0.03, 0.06, 0.49], "600 K": [-0.23, -0.11, 0.04, 0.49], "900 K": [-0.32, -0.19, 0.01, 0.49]}, "conductivity_mass_in_electron_masses": {"300 K": [0.26, 0.26, 0.26, 0.36], "600 K": [0.27, 0.27, 0.28, 0.36], "900 K": [0.28, 0.28, 0.29, 0.37]}, "seebeck_mass_in_electron_masses": {"300 K": [1.0, 1.0, 0.83, 0.42], "600 K": [0.81, 0.8, 0.73, 0.44], "900 K": [0.71, 0.71, 0.67, 0.44]}, "highest_power_factor_over_relaxation_time_1e10_W_per_m_K2_s": {"300 K": 14, "600 K": 27, "900 K": 39}, "doping_at_that_power_factor_per_cm3": {"300 K": 4e+19, "600 K": 9e+19, "900 K": 1e+20}, "seebeck_coefficient_at_that_power_factor_microvolt_per_K": {"300 K": -170, "600 K": -171, "900 K": -171}, "gap_of_these_bands_eV": 0.82}, "ground_state": {"method": "r²SCAN", "program": "dft", "energy_above_hull_meV_per_atom": 29, "magnetic_order": "none"}, "notes_on_the_results": {"notes": ["The bands are r²SCAN's, corrected by a fit to HSE06's own levels at 57 k-points. Near the edges the fit misses a point that is left out of it by about 1 meV, on average.", "The bands have a gap of 0.82 eV, against a gap of 0.12 eV in r²SCAN with spin–orbit coupling.", "Within 0.3 eV of their bottom, the conduction bands have minima at Z (one valley). Valleys with a barrier of under 15 meV between them count as one.", "The undoped crystal's own electrons and holes change the coefficient by 10 μV/K or more up to 10¹⁸ per cm³ at 900 K, and the second set's often at heavier doping and lower temperature too. Those values hang on the gap, and on giving electrons and holes the same relaxation time.", "The undoped values hang on the gap, and the coefficient above all on the assumption that electrons and holes have the same relaxation time. At 600 K they hold only for a perfect crystal, since a real one's defects can outnumber so few carriers. At 300 K the gap is too wide for the sums to give them.", "The values without an axis are for grains of all orientations side by side. It can conduct under 5% as well along c as it does at best, so the coefficient there is of little use, and a few carriers of the other sign can set it.", "The remaining notes are on the crystal's structure and ground state.", "The crystal lies 29 meV per atom above another structure of this formula, one from the Materials Project in space group P2_1/c.", "In r²SCAN, a gap as narrow as this crystal's is often half the real one, or less."]}, "run_times": {"this_property": ["r²SCAN+SOC single point with band energies, 4 runs (8 atoms, 160 k-points): from 10 s (bands at 72 k-points) to 21 s (bands at 100 k-points) on 16 vCPUs (Intel Xeon), summing to 65 s.", "r²SCAN+SOC single point with band energies (8 atoms, 160 k-points, bands at 12 k-points): 15 s on 4 vCPUs (Intel Xeon).", "Gaussian-process model of a hybrid's correction to the bands, 3 runs: 2 s each on 4 vCPUs (AMD EPYC), summing to 6 s.", "HSE06+SOC single point with band energies, 2 runs (8 atoms, 54 k-points, light settings): 18 s (bands at 20 k-points) and 68 s (bands at 25 k-points) on 16 vCPUs.", "BoltzTraP2, band interpolation and Boltzmann transport (8 atoms, 5 bands, 328 irreducible k-points): 13 s on 4 vCPUs (AMD EPYC).", "BoltzTraP2, band interpolation and search for valleys (8 atoms, 5 bands, 328 irreducible k-points): 10 s on 4 vCPUs (AMD EPYC).", "Together these used 43 vCPU-minutes."]}}